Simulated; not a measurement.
{"formula": "LaCuMgSe3", "space_group": "P2_1/m", "property": "electric field gradients and quadrupole couplings", "method": {"name": "r²SCAN", "program": "dft", "known_error": "In our tests on 74 crystals, 83 quadrupole couplings of various elements lay typically 10% from the measured ones, and within 25% four times in five, though small ones can be far off."}, "notes": ["The gradients are for atoms at rest. Vzz is the tensor's principal value of largest size. A coupling is the size of eQVzz/h, for the isotope's tabulated quadrupole moment Q (Stone, IAEA, INDC(NDS)-0833, 2021). A site's number counts its element's sites in the structure's order.", "The remaining notes are on the crystal's structure and ground state.", "r²SCAN puts Cu's and Ag's filled d levels too high, so such a compound's gap is typically 0.6 to 1.1 eV too narrow, and can close."], "caution": "Some of these results are doubtful; see the notes after them.", "structure": {"cell": {"a": 8.068, "b": 4.011, "c": 8.76, "beta": 103.18}, "sites": [["La", "2e", 0.1872, 0.25, 0.2431], ["Cu", "2e", 0.0754, 0.25, 0.577], ["Mg", "2e", 0.6607, 0.25, 0.1537], ["Se", "2e", 0.1022, 0.25, 0.8629], ["Se", "2e", 0.5688, 0.25, 0.8414], ["Se", "2e", 0.7611, 0.25, 0.478]], "relaxed_in": "r²SCAN", "starting_structure": "a calculated one from the Alexandria database"}, "values": {"sites": {"La": {"Vzz_1e21_V_per_m2": 6.08, "asymmetry": 0.9, "isotope": "139La", "quadrupole_coupling_size_MHz": 30.3, "highest_NQR_line_MHz": 5.93}, "Cu": {"Vzz_1e21_V_per_m2": 1.16, "asymmetry": 0.24, "Vzz_axis": "at 19° to its shortest bond (to Se)", "isotope": "63Cu", "quadrupole_coupling_size_MHz": 6.17, "highest_NQR_line_MHz": 3.12}, "Mg": {"Vzz_1e21_V_per_m2": -0.52, "asymmetry": 0.32, "isotope": "25Mg", "quadrupole_coupling_size_MHz": 2.5, "highest_NQR_line_MHz": 0.736}, "Se1": {"Vzz_1e21_V_per_m2": 5.39, "asymmetry": 0.19}, "Se2": {"Vzz_1e21_V_per_m2": -4.18, "asymmetry": 0.18}, "Se3": {"Vzz_1e21_V_per_m2": -9.03, "asymmetry": 0.87}}}, "ground_state": {"method": "r²SCAN", "program": "dft", "energy_above_hull_meV_per_atom": 12, "magnetic_order": "none"}, "notes_on_the_results": {"notes": ["By Löwdin's projections, Cu's d orbitals hold 9.80 electrons, and dxy + dx²−y² − (dxz + dyz)/2 − dz² is +0.02, with z along the axis of Vzz. These counts move charge from anions to cations, so they compare only between sites with like neighbours, and to about 0.03 electron. A positive imbalance makes Vzz more positive, but uneven p orbitals, which aren't counted, often outweigh it.", "Where the asymmetry is near 1, Vzz's sign and axis say little."]}, "run_times": {"this_property": ["r²SCAN single point with electric field gradients (12 atoms, 150 k-points): 33 s on 4 vCPUs (AMD EPYC).", "r²SCAN single point (12 atoms, 150 k-points): 47 s on 4 vCPUs (AMD EPYC).", "Together these used 5.3 vCPU-minutes."]}}